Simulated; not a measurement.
{"formula": "Ba4PtAu", "space_group": "C2/c", "property": "Bader charges", "method": {"name": "r²SCAN+rVV10, with Bader's analysis of the density", "program": "our DFT code", "known_error": "In our tests on over 100 crystals, our DFT code's and VASP's mean charges of an element differed by 0.01 e in the median, and by about 0.3 e at most, in perchlorates, where our DFT code's match a calculation with all the electrons."}, "notes": ["Sites are numbered by element in the order of the structure's list, and are given only where an element's atoms differ by 0.05 e or more.", "A Bader charge is not an oxidation state: in a salt it's usually smaller, and in an alloy it also counts how the atoms share the space.", "Our own script averages the atoms' charges, and gives any maximum of the density on a bond between two like atoms of a non-metal or metalloid to those atoms.", "Electrons between the atoms, as in an electride, count as an atom's unless the density has a maximum there.", "The values leave out spin–orbit coupling."], "values": {"mean_charges_e": {"Ba": 0.82, "Pt": -1.79, "Au": -1.49}, "charges_of_unlike_sites_e": {"Ba1": 0.63, "Ba2": 1.01}, "mean_basin_volumes_Å3": {"Ba": 46.0, "Pt": 43.9, "Au": 46.8}}, "structure": {"cell": {"a": 9.325, "b": 18.365, "c": 7.915, "beta": 125.81}, "sites": [["Ba", "8f", 0.2392, 0.1822, 0.2489], ["Ba", "8f", 0.2375, 0.053, 0.7379], ["Pt", "4e", 0, 0.0684, 0.25], ["Au", "4e", 0, 0.5688, 0.25]], "relaxed_in": "r²SCAN+rVV10", "starting_structure": "a calculated one from the Alexandria database"}, "ground_state": {"method": "r²SCAN+rVV10", "program": "our DFT code", "energy_above_hull_meV_per_atom": 33, "magnetic_order": "none"}, "run_times": {"this_property": ["Our DFT code, r²SCAN+rVV10 single point with Bader charges (12 atoms, 189 k-points): 37 s on 16 vCPUs (AMD EPYC)."]}}